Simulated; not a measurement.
{"formula": "C13H13BrCuN2O2", "space_group": "P-1", "property": "magnetic ground state among collinear orders", "method": {"name": "r²SCAN+rVV10", "program": "dft", "known_error": "On insulators without a U in our tests, it told rightly whether a magnet has a net moment or is an antiferromagnet in 124 of 135, missed measured ordered moments by 0.4 μB on average, and gave an order to 9 of 22 that really have none. Its competing phases and elements may have used any of our builds. Put on one zero, their energies agreed within 0.13 meV per atom in nine of ten, but about one magnetic run in fifty ended in another state."}, "notes": ["The moments are spins alone, and a site's is that within a sphere whose radius is about 0.4 of its atom's shortest bond.", "A label such as N1 counts that element's sites, in the structure's order.", "r²SCAN binds monovalent Cu in oxides too weakly against divalent Cu and the metal, by about 0.1 eV for each Cu atom in our test against measurement. So it makes Cu₂O unstable against CuO and Cu, though the real one is stable. r²SCAN binds monovalent Cu in halides too weakly against divalent Cu and the metal, by 0.3 to 0.5 eV for each Cu atom in our tests against measurement. So it makes the real CuCl, CuBr and CuI unstable, and halides with less Cu too stable.", "Without a U, the gap in r²SCAN+rVV10 of a compound with moments on an open d shell can be several times too narrow."], "caution": "Some of these results are doubtful; see the notes after them.", "values": {"magnetic_order": "antiferromagnetic", "kind_of_order_is_decided_in_this_method": false, "net_moment_μB_per_formula_unit": 0.0, "site_moments_μB": {"N1": [0.06, -0.06], "N2": [0.06, -0.06], "Cu": [0.61, -0.61], "O1": [0.07, -0.07], "Br": [0.06, -0.06]}, "list_of_orders": [{"order": "spins opposed in all of the Cu–Cu pairs at 4.42 Å, all at 5.98 Å, all at 7.24 Å and all at 9.13 Å", "energy_meV_per_magnetic_atom": -0.2}, {"order": "spins opposed in all of the Cu–Cu pairs at 4.42 Å, all at 5.98 Å, none at 7.24 Å and all at 9.13 Å", "energy_meV_per_magnetic_atom": -0.2}, {"order": "the ground state's order (spins opposed in all of the Cu–Cu pairs at 4.42 Å, all at 5.98 Å, all at 7.24 Å and none at 9.13 Å)", "energy_meV_per_magnetic_atom": -0.2}, {"order": "spins opposed in none of the Cu–Cu pairs at 4.42 Å, all at 5.98 Å, none at 7.24 Å and all at 9.13 Å", "energy_meV_per_magnetic_atom": -0.2}, {"order": "parallel spins", "energy_meV_per_magnetic_atom": 0}]}, "structure": {"cell": {"a": 6.714, "b": 9.133, "c": 10.5, "alpha": 100.1, "beta": 99.51, "gamma": 91.31}, "sites": [["N", "2i", 0.1586, 0.349, 0.2332], ["N", "2i", 0.2253, 0.429, 0.0203], ["H", "2i", 0.0761, 0.1461, 0.4565], ["H", "2i", 0.1117, 0.4074, 0.4233], ["H", "2i", 0.1114, 0.9375, 0.2715], ["H", "2i", 0.1729, 0.0031, 0.06], ["H", "2i", 0.2286, 0.2065, 0.9261], ["H", "2i", 0.2351, -0.0052, 0.6228], ["H", "2i", 0.2854, 0.3311, 0.7667], ["H", "2i", 0.3509, 0.8797, 0.9259], ["H", "2i", 0.368, 0.5031, 0.6206], ["H", "2i", 0.3838, 0.1551, 0.6122], ["H", "2i", 0.3954, 0.7747, 0.702], ["H", "2i", 0.4955, -0.0182, 0.6148], ["H", "2i", 0.4557, 0.8506, 0.1772], ["Cu", "2i", 0.2106, 0.5507, 0.1892], ["C", "2i", 0.1047, 0.1675, 0.3628], ["C", "2i", 0.124, 0.3145, 0.3455], ["C", "2i", 0.1218, 0.0531, 0.26], ["C", "2i", 0.1562, 0.0891, 0.1421], ["C", "2i", 0.1724, 0.2379, 0.131], ["C", "2i", 0.2099, 0.2867, 0.0129], ["C", "2i", 0.2668, 0.5098, 0.9273], ["C", "2i", 0.2843, 0.6657, 0.9764], ["C", "2i", 0.2981, 0.4507, 0.8004], ["C", "2i", 0.3327, 0.7602, 0.8923], ["C", "2i", 0.3442, 0.5464, 0.7195], ["C", "2i", 0.3593, 0.7004, 0.7659], ["C", "2i", 0.383, 0.0535, 0.6543], ["O", "2i", 0.2565, 0.7158, 0.0976], ["O", "2i", 0.4205, 0.085, 0.7936], ["Br", "2i", 0.206, 0.6986, 0.3948]], "relaxed_in": "r²SCAN+rVV10", "starting_structure": "a measured one from the Crystallography Open Database"}, "ground_state": {"method": "r²SCAN+rVV10", "program": "dft", "energy_above_hull_meV_per_atom": 227}, "notes_on_the_results": {"notes": ["By their coarse meshes of k-points, the list's energies can be several meV off.", "The lowest orders that were compared lie within 1 meV per magnetic atom of each other, so in this method the crystal would order only below about 10 K, if at all, unless other pairs of spins couple more strongly.", "Its volume ends 6% smaller than in the measured structure from which it began. The calculation leaves out thermal and zero-point expansion.", "The magnetic order is undecided, since the lowest states are too close to rank with confidence. One of them has a net moment of 1.0 μB per formula unit, and the values are for another. Spins are opposed in all of the Cu–Cu pairs at 4.42 Å and in all at 5.98 Å. The spins form alternating (001) layers, 3.9 to 6.3 Å apart.", "This is the lowest state found from 17 collinear starts. The list's distances and energies, per Cu, are from rougher runs with fewer k-points, on the structure relaxed from parallel spins. With the full k-points, and relaxed only where that promised a gain, this state lies 0.2 meV per Cu below parallel spins. Relaxing this order promised next to no gain, so its structure is the one to which the parallel start relaxed. In the rougher runs, an opposed order at −0.2 meV per Cu has a gap in r²SCAN+rVV10 that is 0.05 eV wider than parallel spins'. The list leaves out further states, from −0.2 up."]}}